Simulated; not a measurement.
{"series": "Capture at the (+1/0) level of interstitials in polar orthorhombic HfO₂", "what_changes": "the atom that is put in", "about": "These values are gathered from the members' own records, and the series may have further members that aren't given here. A pair of members is compared in the methods that have both. The methods disagree on it if two put it in opposite orders, each by more than any stated margin, and it's otherwise too close to tell if one is within that margin. Signs are counted likewise. A percentage is null where the mean size is within the margin. Agreement between methods doesn't show that they're right.", "quantities": [{"quantity": "the level above the valence band, in eV", "methods_and_checks": ["DFT, in supercells of 120 to 224 sites, with the screened hybrid HSE06, r²SCAN with 1/ε∞ of exact exchange (DD-r²SCAN), the middle-range hybrid HISS and plain r²SCAN. Each has its own band edges and its own curves, along the line between the two charges' minima. A small v is a vacancy. HSE06's levels passed their lab check, missing 55 measured ones, mostly in Si, Ge and GaN, by 0.13 eV on average (10% of the gap), while HISS's and r²SCAN's failed it. HSE06's differences within a host missed by 0.14 eV, nearly their own mean size, its only three in oxides were about 0.4 eV too shallow, and no gate oxide or silicon nitride was checked."], "members": [{"member": "H_i", "note": "0 is never the stable charge.", "HSE06": 5.49, "DD-r²SCAN": 5.93, "HISS": 6.27, "r²SCAN": 4.6}, {"member": "O_i", "note": "+1 is never the stable charge. Its own record has further notes.", "HSE06": 0.79, "DD-r²SCAN": 1.14, "HISS": 1.23, "r²SCAN": 0.15}], "agreement": {"margin": 0.03, "all methods": {"on_each_member's_sign": {"agree": 2, "disagree": 0}, "on_each_pair's_order": {"agree": 1, "disagree": 0}}, "DD-r²SCAN against HSE06": {"on_each_member's_sign": {"agree": 2, "disagree": 0}, "on_each_pair's_order": {"agree": 1, "disagree": 0}, "mean_difference": 0.395, "mean_absolute_difference_as_percent_of_the_mean_size": 12.6, "mean_absolute_difference_in_changes_between_members_as_percent_of_their_mean_size": 1.9}, "HISS against HSE06": {"on_each_member's_sign": {"agree": 2, "disagree": 0}, "on_each_pair's_order": {"agree": 1, "disagree": 0}, "mean_difference": 0.61, "mean_absolute_difference_as_percent_of_the_mean_size": 19.4, "mean_absolute_difference_in_changes_between_members_as_percent_of_their_mean_size": 7.2}, "r²SCAN against HSE06": {"on_each_member's_sign": {"agree": 2, "disagree": 0}, "on_each_pair's_order": {"agree": 1, "disagree": 0}, "mean_difference": -0.765, "mean_absolute_difference_as_percent_of_the_mean_size": 24.4, "mean_absolute_difference_in_changes_between_members_as_percent_of_their_mean_size": 5.3}}}, {"quantity": "the mean of the two charges' relaxation energies, in eV", "methods_and_checks": ["DFT, in supercells of 120 to 224 sites, with the screened hybrid HSE06, r²SCAN with 1/ε∞ of exact exchange (DD-r²SCAN), the middle-range hybrid HISS and plain r²SCAN. Each has its own band edges and its own curves, along the line between the two charges' minima. A small v is a vacancy. These missed their lab check: 20 in HSE06, mostly in GaN, were too large by 0.17 eV on average (53% of their mean), as an offset and not a factor, though changes within a host were good to 28%."], "members": [{"member": "H_i", "note": "0 is never the stable charge. HSE06's, DD-r²SCAN's, HISS's and r²SCAN's rest on an extended curve.", "HSE06": 1.45, "DD-r²SCAN": 1.44, "HISS": 1.44}, {"member": "O_i", "note": "+1 is never the stable charge. Its own record has further notes. r²SCAN's rests on an extended curve.", "HSE06": 1.21, "DD-r²SCAN": 1.27, "HISS": 1.44, "r²SCAN": 0.91}]}, {"quantity": "the classical barrier to capturing a hole, in eV, where the level is in the gap and the curves give one under 2.5", "methods_and_checks": ["DFT, in supercells of 120 to 224 sites, with the screened hybrid HSE06, r²SCAN with 1/ε∞ of exact exchange (DD-r²SCAN), the middle-range hybrid HISS and plain r²SCAN. Each has its own band edges and its own curves, along the line between the two charges' minima. A small v is a vacancy. These missed their lab check: half of 16 in HSE06 were 0.12 to 2.3 eV where the measured activation energy is under 0.09, so a high one doesn't show that the real capture is slow."], "members": [{"member": "H_i", "note": "0 is never the stable charge. HSE06's, DD-r²SCAN's and r²SCAN's rest on an extended curve."}, {"member": "O_i", "note": "+1 is never the stable charge. Its own record has further notes. HSE06's, DD-r²SCAN's and r²SCAN's rest on an extended curve.", "HSE06": 0.03, "DD-r²SCAN": 0.0, "HISS": 0.0}]}]}